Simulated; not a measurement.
{"film": "amorphous In–Ga–Zn oxide (In:Ga:Zn = 1:1:4)", "defect": "one added H", "series": "Added H atoms in amorphous In–Ga–Zn oxide (In:Ga:Zn = 1:1:4), from site to site", "method": "Plane-wave PAW DFT in our DFT code, at the one k-point (¼, ¼, ¼) and at the film's own fixed lattice. r²SCAN found the structures, with the middle of a smooth cutoff at 330 eV in the searches and then at 540 eV. HSE06, DD-PBE0 and HISS are single points at those structures, at 510 eV. DD-PBE0 has 1/ε∞ = 0.272 of exact exchange, by the film's calculated ε∞, and HISS is a double range-separated hybrid. An even number of electrons was relaxed without spin, and then tested for a lower magnetic state in r²SCAN, but in the hybrids only at saddles with a narrow gap. \"HSE06, relaxed\" is no single point, but has each structure converged again in HSE06. At each charge DFT relaxed starting structures about the site, and for a full shell that stayed there a learned potential proposed more. The lowest form at the site was taken, which needn't be the lowest in the cell. Where hops were searched, it then settled, step by step, into any lower minimum that it reaches with its electrons kept, either over less than 0.2 eV or, if that minimum is no hop away, by a way no higher than its lowest hop. Values are for the settled form unless they say otherwise. H was searched throughout one sphere, of radius 3.5 Å about an O, so its forms lie at different places. At +1 it's a hydroxyl. At −1 it was searched as H⁻ on metal, and separately as a hydroxyl beside two electrons that metals trap within 4.2 Å of the H, and a level takes the lower of those in each method unless it says otherwise. That second search mostly began by drawing two metals together as the O between them made way. It had no learned potential, hops or settling, so how fast its form arises is unknown, and charge 0 wasn't started from it. A formation energy has the Fermi level at the conduction edge, counts O from ½O₂ and H from ½H₂ at rest, and has Kumagai and Oba's correction for a charge's images. A level (q/q′) is the Fermi level at which those charges tie. Levels are counted from the same method's conduction edge in the perfect cell, with its atoms at rest, so a negative one is in the gap and a positive one in the band. That edge is at Γ, from a 2×2×2 mesh. Electrons that spread over more than a quarter of the atoms are the band's, and give no value. Atoms' shares and charges, lengths and harmonic wavenumbers are r²SCAN's. A free energy adds the ideal gas and three modes for each atom that comes or goes, and no other change in the film's vibrations or edges. To see whether the glass itself had relaxed, each full shell's form was undone, with any missing O put back in the best of up to 25 holes. A form one hop away wasn't, and may include such a gain. It's the end of one of the lowest few hops, and others may end lower. In, Ga and Zn count as bonded to O within 2.65, 2.35 and 2.5 Å, and to H within 2.45, 2.2 and 2.25. A bond to O is broken or made if it passes that by 0.15 Å on both sides. Coordinates are in Å from the O, the vacant site, the H or the middle of two H.", "film's_making": "The film is modelled by 6 cubic, periodic and stoichiometric cells of 156 atoms, with no surface and no hydrogen of their own. A learned potential cooled each from a melt, at 10 K/ps from 1,900 to 700 K, at no pressure. 2 more of this film's cells were dropped for beginning to crystallise. r²SCAN relaxed the cells to zero pressure, though a cube keeps a shear stress of about 1 GPa, and aged them: it put a vacancy (neutral, and +2) or a proton at each O, or a hydride beside each metal atom, relaxed, undid that and relaxed again, and kept any form that was over 0.04 eV lower with no O–O or metal–metal bond. A wider search can still find lower ones. A sputtered or ALD film isn't made so, and its structure may differ.", "known_errors": "At 34 sites r²SCAN's search was repeated with twice the effort and another seed. Of their 60 forms, 49 kept their energy within 0.05 eV. Seven came out lower, by up to 0.4 eV (about 30% of r²SCAN's gap), and four higher, by up to 0.75. Forms in five compositions were relaxed again in cells eight times as large, in r²SCAN at the lower cutoff and with no new search. Some bare vacancies then gave their electrons to the band, and fell by 0.4 to 1.5 eV (30% of r²SCAN's gap or more), so the small cell can hold forms that a film wouldn't. They were all three neutral ones whose filled level lay within 0.3 eV of the conduction edge, three of 13 from there to 0.7, and seven of nine at +1 within 0.6, but none of 13 deeper forms. With electrons kept at the defect, 39 levels moved by 0.05 eV (root mean square; 4% of that gap), and 81 formation energies by 0.06, but 20 others, in which more than five atoms move over 0.5 Å, by 0.18 (15%). At the same structures, 16 r²SCAN levels differed in VASP by 0.04 eV, and 40 formation energies by 0.07 (root mean squares; 3 and 5% of the gap). From each method's conduction edge, 29 levels lay on average 0.57 eV higher in r²SCAN than in the RPA with G₀W₀'s edge, and 0.40 higher in HSE06 (19 and 14% of G₀W₀'s gap). DD-PBE0's and HISS's differed from the RPA's by 2 and 5% of it (root mean squares), though their gaps are 17% wider. Those tests were made before the hydroxyl was searched at −1. With about twice the starts its energy stayed within 0.05 eV at 17 of 24 sites, fell at six, by up to 0.3 eV (about 25% of r²SCAN's gap), and rose at one, by 0.4. A site then also starts from the whole cell's other minima, which lowered about one in eight, by a median of 0.3 eV and up to 1.2. Others may be missed by as much. In cells eight times as large, 20 forms with two electrons trapped beside one H were relaxed again too. Five of the nine whose filled level lay over r²SCAN's conduction edge or within 0.3 eV of it gave them to the band, but none of 11 deeper ones. With their electrons kept, their levels moved by 0.05 eV (root mean square; 3% of r²SCAN's gap). With the hydroxyl, 13 r²SCAN levels differed in VASP by 0.02 eV (2% of the gap), and 11 lay on average 0.57 eV over the RPA's, HSE06's 0.36 over, DD-PBE0's 0.04 under and HISS's 0.06 over (19, 12, 1 and 2% of G₀W₀'s gap). The correction for images puts its whole charge at the H, which by a model of two point charges lowers its level by about 0.02 eV.", "lab_check": "We found no measured thermodynamic level or formation energy of this defect in an amorphous film, so those and their trends with composition are unchecked. r²SCAN and HSE06 make H a shallow donor in crystalline ZnO, In₂O₃ and β-Ga₂O₃, as H or muonium is observed to be, while DD-PBE0 and HISS put its (+1/−1) level 0.3 eV under β-Ga₂O₃'s conduction edge. In dense amorphous InGaZnO₄ each method makes the lowest H⁺ stabler than the lowest H⁻ up to the conduction edge, in all eight cells, and in HSE06 no neutral atom was stable at any of 58 sites, as measured carriers and muons imply. A hydroxyl beside two trapped electrons, which was searched after that check, is stabler than the cell's lowest H⁺ at the edge in one of them in DD-PBE0 and HISS, and in none in r²SCAN or HSE06. With no bar set, H⁻'s filled level there (at the 50 or so sites where it stood out from the valence band) was on average 27% shallower in HSE06 than a measured state that grows with H but may be OH's, and 3 to 6% deeper in HISS and DD-PBE0. Five of hydrogen's harmonic wavenumbers in crystalline ZnO and In₂O₃ were 5.3% from measured ones in r²SCAN (root mean square, with the stretches' anharmonicity taken out), which just misses our bar of 5%. HSE06's gap of amorphous InGaZnO₄ is 21% under measured ones, and DD-PBE0's and HISS's are 8 to 9% over.", "cell": {"atoms": "In12 Ga12 Zn48 O84", "side_Å": 12.46, "film's_density_g/cm³": 5.7}, "site": "cell 3, site 113, an O that was chosen at random, apart from its cell's others", "cell's_gap_eV": {"r²SCAN": 1.22, "HSE06": 2.38, "DD-PBE0": 3.29, "HISS": 3.27, "HSE06, relaxed": 2.44}, "calculated_static_permittivity_in_the_correction": 12.2, "charges": [{"charge": "+1", "starting_structures": "50, of which 12 went to another place or bonding", "hydrogen_is": "a hydroxyl", "hydrogen": [{"nearest_O_Å": 0.991, "next_O_Å": 1.81, "between_those_O_Å": 2.77, "nearest_O's_metals": "Zn at 2.04 Å (5 O), Zn at 2.05 Å (4 O), In at 2.14 Å (5 O)", "Bader_charge_e": 0.62}], "from_the_chosen_site_Å": 3.7, "film's_change": {"furthest_move": "Zn by 1.95 Å", "move_over_0.5_Å": "3 Zn and 2 O", "bonds_broken": "6 Zn–O", "bonds_made": "1 In–O and 5 Zn–O"}, "atoms_within_3.5_Å_xyz": "H 0.00 0.00 0.00; O -0.04 0.18 -0.97; O 0.61 -0.15 1.70; O -2.08 -0.83 0.44; In 1.82 -0.74 -1.49; Zn -2.00 -0.02 -1.49; Zn -0.29 2.20 -1.22; Zn 0.61 1.75 1.90; In -1.14 -0.87 2.46; O 2.95 0.21 0.03; O 0.41 2.94 0.36; O 1.94 -2.31 -0.07; In 2.48 -1.10 1.71; Zn -1.89 -2.71 0.11", "H's_wavenumbers_cm⁻¹": [3227, 1158, 898], "formation_energy_eV": {"r²SCAN": -1.14, "HSE06": -0.86, "DD-PBE0": -0.46, "HISS": -0.47, "HSE06, relaxed": -0.83}, "of_which_the_images'_correction_in_r²SCAN_eV": 0.12, "to_add_for_a_free_energy_eV": {"for its H, against 0.05 bar of H₂": {"100 °C": 0.45}}}, {"charge": "0", "searched_without": "any start from the hydroxyl beside trapped electrons, which with one electron may be a form too, and the lowest", "starting_structures": "2, of which 1 trapped their charge elsewhere in the film and 1 gave electrons to the conduction band", "no_form": "r²SCAN found none here, and the hybrids weren't tried."}, {"charge": "−1", "searched_as": "H⁻ on metal", "starting_structures": "45, of which 8 went to another place or bonding and 6 gave electrons to the conduction band", "hydrogen_is": "H on metal", "hydrogen": [{"nearest_O_Å": 2.611, "its_metals": "Ga at 1.56 Å (3 O)", "Bader_charge_e": -0.39}], "from_the_chosen_site_Å": 2.72, "film's_change": {"furthest_move": "Ga by 0.88 Å", "move_over_0.5_Å": "1 Ga, 1 Zn and 1 O", "bonds_broken": "1 Ga–O and 1 Zn–O", "bonds_made": "2 Zn–O"}, "atoms_within_3.5_Å_xyz": "H 0.00 0.00 0.00; Ga -0.75 0.64 1.22; Zn 2.10 0.73 1.36; O 2.36 -0.97 0.55; O -1.40 -1.98 -0.98; O -1.15 2.40 0.55; O 0.44 0.96 2.58; O -2.39 -0.17 1.54; Zn -1.88 -2.01 0.89; Zn -1.80 2.00 -1.25; Zn 2.57 -0.69 -1.45; Zn 1.29 -2.37 1.39; O -1.67 0.66 -2.60; O -0.38 -2.18 2.34; O 1.31 -1.95 -2.34; Ga 0.06 -2.99 -1.50; Ga -2.10 -1.15 -2.49; O 2.02 2.69 0.91", "H's_wavenumbers_cm⁻¹": [1910, 661, 615], "formation_energy_eV": {"r²SCAN": 1.19, "HSE06": 1.08, "DD-PBE0": 0.69, "HISS": 0.72, "HSE06, relaxed": 1.05}, "of_which_the_images'_correction_in_r²SCAN_eV": 0.11, "to_add_for_a_free_energy_eV": {"for its H, against 0.05 bar of H₂": {"100 °C": 0.31}}}, {"charge": "−1", "searched_as": "a hydroxyl beside two trapped electrons", "starting_structures": "90, of which 47 gave electrons to the conduction band, 2 trapped their charge elsewhere in the film and 5 went to another place or bonding", "hydrogen_is": "a hydroxyl", "hydrogen": [{"nearest_O_Å": 0.983, "next_O_Å": 1.82, "between_those_O_Å": 2.77, "nearest_O's_metals": "Ga at 1.91 Å (4 O), Zn at 2.06 Å (3 O), Zn at 2.46 Å (5 O)", "Bader_charge_e": 0.61}], "trapped_electrons": {"of_the_highest_filled_level": "In with 4 O has 19% (and gains 0.70 e), Zn with 3 O has 15% (and gains 0.38 e)", "closest_of_those_metals": "In–Zn at 2.68 Å, against 3.34 in the perfect film"}, "from_the_chosen_site_Å": 3.2, "film's_change": {"furthest_move": "O by 1.96 Å", "move_over_0.5_Å": "3 O", "bonds_broken": "2 In–O, 1 Ga–O and 1 Zn–O"}, "atoms_within_3.5_Å_xyz": "H 0.00 0.00 0.00; O 0.17 0.89 0.38; O -0.80 -1.50 -0.63; Ga -0.55 1.00 2.15; Zn -1.09 2.12 -0.71; Zn -1.42 -1.77 1.23; O -1.22 0.98 -2.29; O -2.05 -0.01 1.93; Ga -1.60 -0.83 -2.20; O 2.76 -0.67 0.77; Ga 0.58 -2.66 -1.19; Zn 2.34 1.03 1.53; O 1.78 -1.58 -2.06; Zn 1.75 -2.06 1.70; O 0.08 -1.84 2.63; Zn 3.05 -0.31 -1.20; O 0.98 0.83 3.08", "H's_wavenumbers_cm⁻¹": [3365, 1039, 856], "trapped_electrons'_Kohn–Sham_level_eV": {"r²SCAN": -0.21, "HSE06": -0.85, "DD-PBE0": -1.67, "HISS": -1.37, "HSE06, relaxed": -0.91}, "formation_energy_eV": {"r²SCAN": 0.98, "HSE06": 0.64, "DD-PBE0": 0.26, "HISS": 0.35, "HSE06, relaxed": 0.61}, "of_which_the_images'_correction_in_r²SCAN_eV": 0.11, "to_add_for_a_free_energy_eV": {"for its H, against 0.05 bar of H₂": {"100 °C": 0.44}}, "relaxed_at_+1,_in_r²SCAN_at_the_lower_cutoff": {"over_the_form_given_at_+1_eV": 0.77, "film's_furthest_atom_from_its_first_place_Å": 2.05}}], "level_(+1/−1)_from_the_conduction_edge_eV": {"r²SCAN": 1.06, "HSE06": 0.75, "DD-PBE0": 0.36, "HISS": 0.41, "HSE06, relaxed": 0.72}, "that_level_with_each_form_at_−1_eV": {"searched as H⁻ on metal": {"r²SCAN": 1.17, "HSE06": 0.97, "DD-PBE0": 0.57, "HISS": 0.6, "HSE06, relaxed": 0.94}, "searched as a hydroxyl beside two trapped electrons": {"r²SCAN": 1.06, "HSE06": 0.75, "DD-PBE0": 0.36, "HISS": 0.41, "HSE06, relaxed": 0.72}}, "stable_charge_at_the_conduction_edge,_before_any_hop": {"r²SCAN": "+1", "HSE06": "+1", "DD-PBE0": "+1", "HISS": "+1", "HSE06, relaxed": "+1"}, "those_methods_agree_on_it": true, "notes": ["At charge +1, it settled outside the places or the bonding that were searched, and the values are for where it went.", "At charge +1, the film doesn't go back once the defect is undone, but in r²SCAN stays 0.10 eV over where it began.", "In the second form at −1, in r²SCAN, the highest filled level lies over the conduction edge or within 0.3 eV of it, so in a larger cell the band may take its electrons."], "note_on_the_runs": "A run of rough relaxations has up to four, with the time of all and the steps of the longest.", "run_times": ["rough r²SCAN relaxations of a search, in our DFT code, 32 runs (156 to 157 atoms): 44 to 455 s each on 8 vCPUs (AMD EPYC, Intel Xeon).", "relaxations with a learned potential, and not DFT, 2 runs (157 atoms): 6 s each on one shared H100.", "r²SCAN relaxation and single point, in our DFT code, 4 runs (156 to 157 atoms): 186 to 208 s each on 8 vCPUs (AMD EPYC).", "single points in HSE06, DD-PBE0, HISS, with the search for lower states, in our DFT code, 3 runs (156 to 157 atoms): 35 to 45 s each on one H200.", "HSE06 relaxation and single point, in our DFT code, 3 runs (156 to 157 atoms): 19 s each on one H200.", "r²SCAN force constants by finite differences, in our DFT code, 3 runs (157 atoms): 153 to 392 s each on 8 vCPUs (AMD EPYC).", "the molecule H₂ in each method, in our DFT code (2 atoms): 51 s on one H200.", "rough r²SCAN relaxations of a search, in our DFT code, 25 runs (156 to 157 atoms): 156 to 1,865 s each on 4 vCPUs (AMD EPYC, Intel Xeon).", "single points in HSE06, DD-PBE0, HISS, with the search for lower states, in our DFT code (157 atoms): 43 s on one H100.", "HSE06 relaxation and single point, in our DFT code (157 atoms): 26 s on one H100.", "r²SCAN relaxation and single point, in our DFT code (156 atoms): 13 s on one H200.", "single points in r²SCAN, HSE06, DD-PBE0, HISS, with the search for lower states, in our DFT code (156 atoms): 111 s on one H200.", "single points in HSE06, with the search for lower states, in our DFT code (156 atoms): 31 s on one H200."]}